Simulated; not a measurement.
{"series": "on several surfaces: first Hf(NEtMe)₄ binds at X–H and loses NEtMe as HNEtMe; and in this step the radical O takes a hydrogen from the grafted group's NEtMe", "what_changes": "the surface", "about": "These values are gathered from the members' own records, and the series may have further members that aren't given here. A pair of members is compared in the methods that have both. The methods disagree on it if two put it in opposite orders, each by more than any stated margin, and it's otherwise too close to tell if one is within that margin. Signs are counted likewise. A percentage is null where the mean size is within the margin. Agreement between methods doesn't show that they're right.", "quantities": [{"quantity": "the reaction energy, in eV", "methods_and_checks": ["Plane-wave PAW DFT on slabs in the DFT code, with no zero-point terms. A learned potential proposed the structures, r²SCAN+rVV10 converged them, and any other method is a single point on those. This sort of step hasn't been checked against measurements. Where 17 of our saddles' energies from the gas were set against experiments, mostly for small molecules on silicon and metals, r²SCAN+rVV10 was off by 0.38 eV on average (70% of their mean size), and too low in 16. On the same structures the error was 0.30 eV (55%) in rev-vdW-DF2, 0.28 eV (51%) in RPBE. RPBE has no dispersion term, so can put a state that dispersion binds, as it does a large adsorbed molecule, far too high. The methods' agreement is therefore also counted without it."], "members": [{"member": "hydroxylated monoclinic HfO₂(-111), with 2.3 terminal OH and 2.3 bridging OH per nm²", "r²SCAN+rVV10": -0.83, "HSE06-D3(BJ)": -0.65, "rev-vdW-DF2": -0.86, "RPBE": -0.83, "ωB97M-V": -0.52}, {"member": "α-cristobalite SiO₂(101) with 4.9 single silanols per nm²", "r²SCAN+rVV10": -0.76, "HSE06-D3(BJ)": -0.59, "rev-vdW-DF2": -0.8, "RPBE": -0.83, "ωB97M-V": -0.49}], "agreement": {"margin": 0.03, "all methods but RPBE": {"on_each_member's_sign": {"agree": 2, "disagree": 0}, "on_each_pair's_order": {"agree": 0, "disagree": 0, "too_close_to_tell": 1}}, "all methods": {"on_each_member's_sign": {"agree": 2, "disagree": 0}, "on_each_pair's_order": {"agree": 0, "disagree": 0, "too_close_to_tell": 1}}, "HSE06-D3(BJ) against r²SCAN+rVV10": {"on_each_member's_sign": {"agree": 2, "disagree": 0}, "on_each_pair's_order": {"agree": 1, "disagree": 0}, "mean_difference": 0.175, "mean_absolute_difference_as_percent_of_the_mean_size": 22.0, "mean_absolute_difference_in_changes_between_members_as_percent_of_their_mean_size": 14.3}, "rev-vdW-DF2 against r²SCAN+rVV10": {"on_each_member's_sign": {"agree": 2, "disagree": 0}, "on_each_pair's_order": {"agree": 1, "disagree": 0}, "mean_difference": -0.035, "mean_absolute_difference_as_percent_of_the_mean_size": 4.4, "mean_absolute_difference_in_changes_between_members_as_percent_of_their_mean_size": 14.3}, "ωB97M-V against r²SCAN+rVV10": {"on_each_member's_sign": {"agree": 2, "disagree": 0}, "on_each_pair's_order": {"agree": 0, "disagree": 0, "too_close_to_tell": 1}, "mean_difference": 0.29, "mean_absolute_difference_as_percent_of_the_mean_size": 36.5, "mean_absolute_difference_in_changes_between_members_as_percent_of_their_mean_size": 57.1}, "RPBE against r²SCAN+rVV10": {"on_each_member's_sign": {"agree": 2, "disagree": 0}, "on_each_pair's_order": {"agree": 0, "disagree": 0, "too_close_to_tell": 1}, "mean_difference": -0.035, "mean_absolute_difference_as_percent_of_the_mean_size": 4.4, "mean_absolute_difference_in_changes_between_members_as_percent_of_their_mean_size": 100.0}}}]}